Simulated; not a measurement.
{"formula": "LaAgGa2Al4", "space_group": "P4/mmm", "property": "electric field gradients and quadrupole couplings", "method": {"name": "r²SCAN", "program": "dft", "known_error": "In our tests on 74 crystals, 83 quadrupole couplings of various elements lay typically 10% from the measured ones, and within 25% four times in five, though small ones can be far off."}, "notes": ["The gradients are for atoms at rest. Vzz is the tensor's principal value of largest size. A coupling is the size of eQVzz/h, for the isotope's tabulated quadrupole moment Q (Stone, IAEA, INDC(NDS)-0833, 2021)."], "caution": "Some of these results are doubtful; see the notes after them.", "values": {"sites": {"La": {"Vzz_1e21_V_per_m2": 4.55, "asymmetry": 0.0, "isotope": "139La", "quadrupole_coupling_size_MHz": 22.7, "highest_NQR_line_MHz": 4.86}, "Ag": {"Vzz_1e21_V_per_m2": 3.25, "asymmetry": 0.0}, "Ga": {"Vzz_1e21_V_per_m2": -0.72, "asymmetry": 0.0, "isotope": "69Ga", "quadrupole_coupling_size_MHz": 2.99, "highest_NQR_line_MHz": 1.5}, "Al": {"Vzz_1e21_V_per_m2": 1.52, "asymmetry": 0.6, "Vzz_axis": "at right angles to c", "isotope": "27Al", "quadrupole_coupling_size_MHz": 5.38, "highest_NQR_line_MHz": 1.52}}}, "structure": {"cell": {"a": 4.412, "c": 8.058}, "sites": [["La", "1a", 0, 0, 0], ["Ag", "1b", 0, 0, 0.5], ["Ga", "2h", 0.5, 0.5, 0.1513], ["Al", "4i", 0, 0.5, 0.3248]], "relaxed_in": "r²SCAN", "starting_structure": "a guess, made by putting other elements into another crystal's structure, and relaxing or resizing it with learned potentials"}, "ground_state": {"method": "r²SCAN", "program": "dft", "energy_above_hull_meV_per_atom": 0, "magnetic_order": "none"}, "notes_on_the_results": {"notes": ["By Löwdin's projections, Al's p orbital along the axis of Vzz holds 0.60 electrons, and the two across it 0.77 each on average. These counts move charge from anions to cations, so they compare only between sites with like neighbours, and to about 0.03 electron. In our tests an imbalance of under 0.2 electron followed the gradient poorly.", "At La, Ag and Ga, a coarser mesh of k-points may change the gradient by up to a quarter, or by 0.04 × 10²¹ V/m² where it is small."]}, "run_times": {"this_property": ["r²SCAN single point with electric field gradients (8 atoms, 2,366 k-points): 10 s on 16 vCPUs (AMD EPYC).", "r²SCAN single point with electric field gradients (8 atoms, 1,210 k-points): 17 s on 4 vCPUs (AMD EPYC).", "r²SCAN single point (8 atoms, 576 k-points): 15 s on 4 vCPUs (AMD EPYC).", "Together these used 4.8 vCPU-minutes."]}}